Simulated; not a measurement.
{"molecule": "SnMeCl2", "what": "The cross section and rate for the ionisation of dichloro(methyl)tin by electrons, with its polarisability, in the gas", "formula": "CH3Cl2Sn", "ligands": {"Me": "methyl"}, "about": "Each species is calculated as one molecule in vacuum, in its lowest form found. Molecules are chosen to fill series, and some have never been made.", "series": ["The ions of MMeCl2, in the gas", "The ions of SnCl2X, in the gas", "The ions of SnMeX2, in the gas", "The ions of SnMeₙCl2, in the gas", "The ions of SnMe₃₋ₙClₙ, in the gas", "The ions of SnMeClₙ, in the gas"], "method": {"structure": "The lowest form found of the neutral, a doublet, from starts that the learned potential OrbMol-v2 proposed. It was relaxed in ωB97X-D3(BJ), in PySCF.", "cross_section": "The binary-encounter-Bethe (BEB) model of Kim and Rudd (Phys. Rev. A 50, 3954), a formula with no fitted constant, on the binding and kinetic energies of Hartree–Fock orbitals from PySCF 2.15.1. Those are in def2-TZVP. The level with the largest share (93%) of the orbital that ωB97X-D3(BJ)'s ion lacks is moved to ωB97M-V's vertical ionisation energy, as is any that lies above that, and the others keep Hartree–Fock's energies, which are often too deep. The rates depend strongly on those levels, so they're rougher than the peak. It's the total over all the ions that a collision gives, but leaves out excitation followed by autoionisation. Orbitals of like energies are listed together. Atoms beyond Ne have that basis uncontracted, and SBKJC core potentials, after Huo and Kim (Chem. Phys. Lett. 319, 576). Ionisation from those cores is left out.", "on_G₀W₀'s_levels": "The same sum, on ωB97X-D3(BJ)'s orbitals in that basis, with their binding energies from PySCF's G₀W₀ (density-fitted, by analytic continuation), and with no level moved. Each estimates a band of the photoelectron spectrum, without spin–orbit coupling, though beyond about 20 eV a real band often breaks up into satellites. Levels that DFT puts deeper than 40 eV only keep DFT's energies, and are marked so. A level's make-up is Löwdin's, in the free atoms' orbitals. Each spin has levels of its own, which only roughly stand for the ion's multiplets.", "dipole_and_polarisability": "ωB97M-V without its VV10 term, in PySCF, with all electrons in x2c-TZVPPall and diffuse functions. The polarisability is the electronic part alone, from the dipole in small static fields."}, "checks_against_measurements": ["On 13 measured peak cross sections of main-group molecules (etchants, CO2 and halides of Si, Ga, Ge and Sn), BEB on Hartree–Fock's levels is off by a mean of 1.54 Å² (20.6%), and it misses the limits that were set beforehand (20% in values, 50% in their differences, and 85% of those with the right sign). Its mean signed error is -9.8%, and its largest is 3.71 Å². Its differences between related molecules are 38% off, and 10 of the 11 that are clearly not zero have the right sign. On those 13, BEB on G₀W₀'s levels is off by 22.7%, and misses the limits too. On 7 more (alcohols, oxides of nitrogen and C2H2), which are too few to judge, the two are off by 12.5% and 20.6%, or 16.1% and 19.5% with a rough value for SiMe4.", "The rates, and the cross sections away from the peak, aren't checked.", "On 240 measured photoelectron bands up to 20 eV, of 50 small closed-shell molecules with no metal (matched in order), G₀W₀ is off by a mean of 0.24 eV (1.6%) and at most 1.0 eV, which passes the limit of 3% that was set beforehand. On 58 measured first bands of closed shells, many with heavy atoms, G₀W₀ is off by a mean of 0.15 eV (1.3%) and at most 0.5 eV, which passes the limit of 3% that was set beforehand. Radicals' aren't checked.", "On 16 measured polarisabilities (of hydrides, halides, three metallocenes and OsO4), ωB97M-V is off by a mean of 0.31 Å³ (3.6%), which passes the limit of 6% that was set beforehand, as do its trends. It had no case like this one, so this counts as unchecked."], "vertical_ionisation_energy_eV": {"ωB97M-V": 8.77, "PBE0-D3(BJ)": 8.71, "r²SCAN-D4": 8.7, "B2GP-PLYP-D3(BJ)": 8.71, "CCSD(T)": 8.72}, "Hartree–Fock_orbitals_[binding_eV,kinetic_eV,electrons]": [[9.6, 18.5, 1, "moved to the ionisation energy"], [11.4, 23.3, 1], [12.2, 23.5, 4], [12.6, 22.0, 2], [13.1, 20.4, 2], [13.5, 21.5, 2], [13.8, 21.8, 1], [16.2, 25.3, 4], [16.8, 16.9, 1], [17.7, 15.0, 1], [25.9, 31.8, 1], [26.5, 32.6, 1], [28.9, 14.2, 3], [29.4, 13.6, 1], [306.3, 435.9, 2]], "BEB_cross_section_Å²": {"10 eV": 0.153, "12 eV": 0.431, "15 eV": 2.01, "20 eV": 5.2, "30 eV": 9.36, "50 eV": 12.5, "70 eV": 12.8, "100 eV": 12.2, "200 eV": 9.28, "500 eV": 5.26, "1000 eV": 3.14}, "its_peak": {"eV": 66, "Å²": 12.9}, "BEB_rate_coefficient_for_Maxwellian_electrons_m³_per_s": {"kT = 2 eV": {"value": 3.4e-16, "with_the_methods'_highest_and_lowest_ionisation_energies": [3.4e-16, 3.5e-16]}, "kT = 3 eV": {"value": 2.8e-15, "with_the_methods'_highest_and_lowest_ionisation_energies": [2.8e-15, 2.8e-15]}, "kT = 5 eV": {"value": 1.8e-14, "with_the_methods'_highest_and_lowest_ionisation_energies": [1.8e-14, 1.8e-14]}, "kT = 10 eV": {"value": 9.4e-14, "with_the_methods'_highest_and_lowest_ionisation_energies": [9.4e-14, 9.4e-14]}}, "on_G₀W₀'s_levels": {"G₀W₀_levels_[binding_eV,kinetic_eV,electrons,make-up]": [[9.0, 19.7, 1, "33% Sn 5p, 26% Cl 3p"], [11.1, 24.4, 1, "62% Cl 3p, 27% C 2p"], [11.5, 23.8, 4, "94% Cl 3p"], [11.8, 22.0, 2, "94% Cl 3p"], [12.3, 20.4, 2, "75% Cl 3p"], [12.7, 21.7, 2, "68% Cl 3p"], [13.0, 22.0, 1, "84% Cl 3p"], [15.1, 25.7, 4, "58% C 2p, 35% H 1s"], [15.8, 16.2, 1, "39% Cl 3p, 34% Sn 5s"], [16.3, 15.2, 1, "41% Sn 5s, 32% Cl 3p"], [23.1, 32.8, 2, "52% C 2s, 38% H 1s"], [24.5, 14.3, 3, "88% Cl 3s"], [24.9, 13.5, 1, "83% Cl 3s"], [280.3, 435.5, 2, "99% C 1s", "DFT's"]], "BEB_cross_section_Å²": {"10 eV": 0.109, "12 eV": 0.523, "15 eV": 2.54, "20 eV": 6.18, "30 eV": 10.8, "50 eV": 14.0, "70 eV": 14.3, "100 eV": 13.4, "200 eV": 10.1, "500 eV": 5.69, "1000 eV": 3.39}, "its_peak": {"eV": 64, "Å²": 14.3}, "BEB_rate_coefficient_for_Maxwellian_electrons_m³_per_s": {"kT = 2 eV": 4e-16, "kT = 3 eV": 3.3e-15, "kT = 5 eV": 2.2e-14, "kT = 10 eV": 1.1e-13}, "agreement": "Its first level, at 9.02 eV, is 3% above ωB97M-V's vertical ionisation energy. Its peak is 11% above that on Hartree–Fock's levels, and its rate at kT = 3 eV is 20% above theirs."}, "in_ωB97M-V": {"dipole_moment_D": 3.45, "mean_polarisability_Å³": 12.6}, "atoms_in_ωB97X-D3(BJ)_Å": "Sn 0.000 0.000 0.000; C 1.493 1.409 -0.644; H 1.302 2.375 -0.181; H 2.480 1.035 -0.375; H 1.386 1.472 -1.728; Cl -2.030 0.785 -0.842; Cl 0.406 -1.971 -1.182", "run_times": ["ωB97X-D3(BJ) relaxations of a neutral species, with its vibrations, and its single points in four functionals and with spin–orbit coupling, and its ions at that structure, its Hartree–Fock orbitals and its dipole in small fields, in PySCF (7 atoms): 485 s on 4 vCPUs (AMD EPYC).", "ωB97X-D3(BJ) single points of a neutral and its cation, with the neutral's Hartree–Fock orbitals and G0W0 levels, in PySCF (7 atoms): 54 s on 4 vCPUs (Intel Xeon)."]}